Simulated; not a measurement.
{"formula": "ScVP", "space_group": "Pnma", "property": "relaxed structure and formation energy", "method": {"name": "r²SCAN", "program": "dft", "known_error": "On magnetic metals in our tests, it missed measured formation enthalpies by 0.08 eV per atom and volumes by 2% on average. Its competing phases and elements may have used any of our builds. Put on one zero, their energies agreed within 0.13 meV per atom in nine of ten, but about one magnetic run in fifty ended in another state."}, "notes": ["A learned potential took the relaxation's first steps, and DFT finished it. No distortion of lower symmetry was looked for, except any that an order of spins or orbitals brings, so the crystal may be unstable against one.", "The hull is built from a list of measured and predicted phases of these elements, in the same method. Most of those were relaxed by a learned potential and then loosely by DFT, which in a few left the potential's cell as it was.", "In our tests the cohesive energies of 22 transition metals missed by 0.4 eV per atom on average, and a compound carries its elements' errors in proportion.", "The states at the Fermi level are averaged over about 0.1 eV."], "caution": "Some of these results are doubtful; see the notes after them.", "structure": {"cell": {"a": 6.616, "b": 3.512, "c": 7.844}, "sites": [["Sc", "4c", 0.0443, 0.25, 0.1647], ["V", "4c", 0.1233, 0.25, 0.5525], ["P", "4c", 0.2594, 0.25, 0.8607]], "relaxed_in": "r²SCAN", "before_relaxation": {"source": "a calculated one from the Open Quantum Materials Database", "space_group": "Pnma", "cell": {"a": 6.627, "b": 3.503, "c": 7.845}, "sites": [["Sc", "4c", 0.0427, 0.25, 0.1653], ["V", "4c", 0.1241, 0.25, 0.5534], ["P", "4c", 0.2603, 0.25, 0.8612]]}}, "values": {"formation_energy_eV_per_atom": -1.172, "energy_above_hull_meV_per_atom": 8, "cohesive_energy_eV_per_atom": 5.2, "band_gap_eV": 0.0, "states_at_fermi_level_per_eV_per_atom": 0.51, "unenhanced_sommerfeld_coefficient_mJ_per_K2_per_mol_of_atoms": 1.2, "density_g_per_cm3": 4.62, "volume_Å3_per_atom": 15.19, "magnetic_order": "antiferromagnetic", "kind_of_order_is_decided_in_this_method": false, "net_moment_μB_per_formula_unit": 0.0, "dimensions_of_bonding": 3, "is_polar": false, "nearest_neighbours_Å": {"V–P": 2.44, "Sc–P": 2.67}, "neighbours": {"Sc": "5 P (2 at 2.67, 2 at 2.68 and 1 at 2.78 Å), 6 V at 2.95 to 3.27 Å and 6 Sc (2 at 3.18, 2 at 3.51 and 2 at 3.57 Å)", "V": "4 P (2 at 2.44, 1 at 2.50 and 1 at 2.58 Å), 2 V at 2.53 Å and 6 Sc at 2.95 to 3.27 Å [VP₄ tetrahedron, angles 92 to 118°]", "P": "4 V (2 at 2.44, 1 at 2.50 and 1 at 2.58 Å) and 5 Sc (2 at 2.67, 2 at 2.68 and 1 at 2.78 Å)"}, "lowest_mixture_of_other_formulas": [{"formula": "ScP", "space_group": "Fm-3m", "share_of_atoms": 0.667, "formation_energy_eV_per_atom": -1.693, "structure_is_from": "the Materials Project"}, {"formula": "V", "share_of_atoms": 0.333}], "energy_above_that_mixture_meV_per_atom": -44}, "notes_on_the_results": {"notes": ["Through its 5 P, Sc shares edges with 6 Sc and 6 V, and corners with 8 Sc (Sc–P–Sc 138 to 139°) and 8 V. Through its 4 P, V shares edges with 6 Sc and 2 V, and corners with 8 Sc and 8 V (V–P–V 92 to 134°).", "The formation energy is relative to hcp Sc (ferromagnetic in r²SCAN, unlike the real metal; the moments lower that metal by about 40 meV per Sc atom), bcc V and black P (measured enthalpies usually start from red P or else from white P, which lies higher).", "The crystal lies 8 meV per atom above another structure of this formula, one from Alexandria in space group P4/nmm. That structure has a formation energy of −1.180 eV per atom and 15.3 Å³ per atom, and is listed with 6 atoms in its primitive cell. On its own mesh of k-points, that structure's gap is zero in r²SCAN.", "The relaxed crystal is itself among the listed phases, one from OQMD.", "The magnetic order is undecided, since the lowest states are too close to rank with confidence. Only some starts reach its moments, and DFT often gives such a metal moments that the real one lacks, so this one's may not be real."]}, "run_times": {"relaxation_and_ground_state": ["The learned potential PET-OMat, first guess at the structure, which DFT may not use (12 atoms): 11 s on 4 vCPUs (AMD EPYC).", "r²SCAN single point, 11 runs (12 atoms): from 10 s (192 k-points, light settings) to 38 s (168 k-points, spin-polarised, light settings) on 4 vCPUs (AMD EPYC), summing to 3.6 min.", "r²SCAN single point, 10 runs (spin-polarised): from 8 s (12 atoms, 168 k-points, light settings) to 33 s (24 atoms, 96 k-points, light settings) on 16 vCPUs (AMD EPYC), summing to 3.9 min.", "r²SCAN relaxation, 2 runs (12 atoms): 12 s (216 k-points, 6 steps) and 65 s (480 k-points, spin-polarised, 5 steps) on 16 vCPUs (AMD EPYC).", "r²SCAN single point with band energies (12 atoms, 480 k-points, bands at 226 k-points, spin-polarised): 39 s on 16 vCPUs (AMD EPYC).", "Together these used 1.8 vCPU-hours."]}}